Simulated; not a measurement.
{"material": "amorphous Si₀.₆La₀.₄O₁.₈ on monolayer MoTe₂", "family": "amorphous insulators on monolayer channels", "design": {"channel": "MoTe2", "host": "Si", "guest": "La", "share": 0.4, "nitrogen": 0}, "what": "one periodic stack of amorphous Si₀.₆La₀.₄O₁.₈ and monolayer MoTe₂, with two interfaces", "formula": "La20Mo12H8O94Si30Te24", "method": "A stack is periodic, with one perfect trigonal prismatic sheet of 12 formula units between the two faces of a film of the insulator. The film was melted and quenched alone by the learned potential PET-MAD, with every mass set to 25 u, and four hydrogens on each face, which extra anions balance (two H₂O in an oxide). Restraints kept it within 21 Å, the anions apart, and each hydrogen on an anion near its face. That potential, with D3's dispersion, laid the sheet on the film and set the stack's height. Then r²SCAN+rVV10 relaxed its atoms for up to about eight steps at Γ, and r²SCAN at one other k-point lined up the sheet and the film's middle by the potentials at their atoms. The insulator's edges are medians over 6 cells of the glass alone, which PET-MAD quenched and r²SCAN relaxed. They are from PBE0 with 1/ε∞ of exact exchange, in one snapshot of PET-MAD's zero-point and 300 K vibrations. The sheet is cut from the 2H crystal, as r²SCAN+rVV10 relaxes that. Its edges are the free sheet's in HSE06, each moved as spin–orbit coupling moves r²SCAN's. The code is our DFT code, but for the crystal, the spin–orbit shifts and the glass's ε∞, which are VASP's.", "check_against_measurements": {"summary": "This method failed its check, against 20 barriers for holes by photoemission on MoS₂ and WS₂ of one or more layers. A change of insulator was 1.31 eV off (root mean square), where 0.5 was allowed and predicting no change gives 1.28. The values were 1.0 eV off, and the worst, one each of TiO₂ and ZnO, 2.5 eV. Three changes of channel on silica were 0.95 eV off, against 0.57. Six conduction edges by internal photoemission were from 0.4 eV too low to 1.4 eV too high. These figures are from before hydrogen was tethered to the anions in the melt. The channel's gap, which the barrier for electrons subtracts, is unchecked, as are the density, the permittivity and the bonds.", "properties": {}}, "caveats": ["The barriers rest on the dipoles of the film's faces, which the potential and the assumed amount of hydrogen set, and the standard errors leave that out. The potential feels no long-range field, and nothing keeps a film unpolarised. So a stack's barriers are for the film's middle, between faces whose own can differ by 2 eV. An insulator that is grown on a sheet may meet it quite differently, and its screening of the sheet's gap isn't included.", "A stack has a gap if r²SCAN gives it over 0.3 eV at its one k-point. The others are averaged in, and the mean is unsound if they are the majority.", "By our own rule, a cell is partly crystallised if its cations' strongest Bragg peak is over half a perfect crystal's. Glassy ones have 0.15 to 0.4 of it, and some lie between.", "The hybrid's gaps of these glasses can miss those of real films by about 2 eV either way. Silica's is 9.9 eV against a measured 8.9 (Afanas'ev and Stesmans, 2000).", "The quick quench leaves defects in some films, such as molecules of water, or silicon with under four anions."], "against_photoemission": "This very pair wasn't compared. In the check's SiO₂ on multilayer MoTe₂, the insulator's conduction edge over the channel's valence edge is 0.28 eV below one group's measured value. This design may miss by another amount.", "this_stack": {"electron_barrier_ev": 2.349, "hole_barrier_ev": 3.632, "r2scan_gap_at_one_k_point_ev": 1.504}, "mean_of_all_stacks": {"electron_barrier_ev": 2.613, "hole_barrier_ev": 3.368, "percent_with_a_gap": 100.0}, "partly_crystallised": false, "strongest_bragg_peak_of_the_cations": 0.133, "closest_pair_across_without_hydrogen": {"atoms": "Te–O", "angstrom": 2.91}, "hydrogens_on_no_anion": 0, "oxygens_with_two_or_more_hydrogens": 1, "silicons_with_under_four_anions": 0, "quench_ps": 14.7, "structure_from_learned_potential": {"lattice_angstrom": [[12.271, 0.0, 0.0], [-6.135, 10.627, 0.0], [0.0, 0.0, 27.907]], "sites_fractional": [["Mo", 0.1576, 0.654, 0.055], ["Te", 0.8288, 0.3247, 0.9885], ["Te", 0.8255, 0.3243, 0.1158], ["Mo", 0.3263, 0.9904, 0.0541], ["Te", 0.9945, 0.6588, 0.9899], ["Te", 0.9912, 0.6555, 0.1184], ["Mo", 0.1605, 0.1565, 0.0539], ["Te", 0.8279, 0.8233, 0.9894], ["Te", 0.8269, 0.8244, 0.1183], ["Mo", 0.3272, 0.4899, 0.0552], ["Te", 0.9941, 0.1567, 0.9894], ["Te", 0.9932, 0.1568, 0.1182], ["Mo", 0.4944, 0.8234, 0.0542], ["Te", 0.1623, 0.4896, 0.9907], ["Te", 0.1584, 0.4881, 0.1192], ["Mo", 0.4936, 0.3236, 0.0536], ["Te", 0.1597, 0.9891, 0.9893], ["Te", 0.1607, 0.9904, 0.1185], ["Mo", 0.6609, 0.6574, 0.0539], ["Te", 0.3266, 0.3244, 0.9899], ["Te", 0.3271, 0.3222, 0.1187], ["Mo", 0.8271, 0.9902, 0.0535], ["Te", 0.493, 0.6557, 0.9902], ["Te", 0.4949, 0.6579, 0.1188], ["Mo", 0.6597, 0.1567, 0.0524], ["Te", 0.3243, 0.8197, 0.9915], ["Te", 0.3263, 0.8232, 0.1184], ["Mo", 0.8266, 0.4915, 0.0526], ["Te", 0.4919, 0.1566, 0.9888], ["Te", 0.4946, 0.157, 0.1174], ["Mo", 0.9939, 0.8242, 0.0545], ["Te", 0.6592, 0.4907, 0.9887], ["Te", 0.6609, 0.4902, 0.1175], ["Mo", 0.9945, 0.3236, 0.0537], ["Te", 0.6601, 0.9886, 0.9888], ["Te", 0.6612, 0.9922, 0.1175], ["O", 0.6513, 0.5139, 0.5058], ["O", 0.2286, 0.6797, 0.6694], ["Si", 0.5623, 0.0982, 0.4264], ["O", 0.4889, 0.9373, 0.5422], ["O", 0.5634, 0.7507, 0.8065], ["O", 0.2162, 0.3482, 0.6074], ["La", 0.1896, 0.7954, 0.8777], ["O", 0.9741, 0.4941, 0.2808], ["O", 0.0172, 0.8101, 0.8616], ["O", 0.2735, 0.8896, 0.8044], ["O", 0.2701, 0.7798, 0.3744], ["La", 0.5487, 0.2837, 0.5471], ["O", 0.001, 0.8518, 0.7668], ["Si", 0.6089, 0.8001, 0.3666], ["O", 0.6605, 0.8763, 0.6022], ["Si", 0.9504, 0.4194, 0.6939], ["La", 0.0427, 0.2767, 0.7918], ["O", 0.567, 0.4286, 0.4185], ["Si", 0.8246, 0.2308, 0.4719], ["O", 0.9875, 0.5519, 0.7181], ["O", 0.9621, 0.0958, 0.7409], ["O", 0.8292, 0.595, 0.2846], ["O", 0.9113, 0.9524, 0.4321], ["O", 0.1762, 0.4429, 0.8541], ["O", 0.8913, 0.6246, 0.6329], ["Si", 0.922, 0.5638, 0.3152], ["O", 0.5061, 0.8468, 0.3595], ["O", 0.1581, 0.1053, 0.608], ["O", 0.9174, 0.0411, 0.6041], ["O", 0.692, 0.4391, 0.5967], ["O", 0.1879, 0.2126, 0.2468], ["Si", 0.1807, 0.5563, 0.5295], ["O", 0.2975, 0.4483, 0.4106], ["O", 0.8867, 0.3005, 0.2204], ["O", 0.4189, 0.9496, 0.8838], ["O", 0.9515, 0.395, 0.8374], ["Si", 0.6553, 0.6917, 0.8111], ["Si", 0.7767, 0.8284, 0.4493], ["O", 0.2912, 0.2588, 0.6804], ["O", 0.3933, 0.3038, 0.5904], ["O", 0.4122, 0.3008, 0.4893], ["Si", 0.0879, 0.5082, 0.8573], ["O", 0.4777, 0.163, 0.6737], ["Si", 0.9292, 0.7745, 0.8159], ["Si", 0.815, 0.0092, 0.731], ["O", 0.518, 0.6442, 0.3703], ["O", 0.7575, 0.8592, 0.7313], ["La", 0.1156, 0.7176, 0.62], ["Si", 0.9943, 0.0991, 0.4551], ["O", 0.7083, 0.4775, 0.6929], ["O", 0.4539, 0.9453, 0.4346], ["O", 0.3467, 0.1542, 0.7659], ["O", 0.1319, 0.6192, 0.4901], ["O", 0.9015, 0.5295, 0.4545], ["O", 0.548, 0.6456, 0.5709], ["O", 0.6329, 0.1111, 0.3777], ["O", 0.6637, 0.8456, 0.4234], ["O", 0.8687, 0.2606, 0.3151], ["Si", 0.3841, 0.9553, 0.5685], ["Si", 0.2285, 0.3004, 0.3914], ["O", 0.8367, 0.3847, 0.6522], ["Si", 0.4494, 0.2891, 0.4347], ["O", 0.0726, 0.0976, 0.4997], ["O", 0.7707, 0.0282, 0.6758], ["O", 0.2101, 0.4104, 0.7517], ["La", 0.8053, 0.0962, 0.3601], ["Si", 0.6255, 0.5515, 0.454], ["O", 0.2411, 0.9394, 0.6905], ["Si", 0.9194, 0.4601, 0.4078], ["O", 0.8713, 0.6304, 0.7964], ["O", 0.7204, 0.0444, 0.7594], ["O", 0.4068, 0.9562, 0.6262], ["O", 0.9949, 0.1192, 0.3047], ["O", 0.3807, 0.0791, 0.5487], ["O", 0.6685, 0.1469, 0.47], ["O", 0.9908, 0.7243, 0.5162], ["O", 0.8704, 0.3093, 0.5192], ["La", 0.3616, 0.5377, 0.8102], ["Si", 0.7794, 0.481, 0.6437], ["O", 0.4657, 0.9737, 0.7186], ["O", 0.3886, 0.6992, 0.4313], ["La", 0.7965, 0.6748, 0.5601], ["La", 0.3566, 0.4434, 0.5374], ["O", 0.7434, 0.6839, 0.4325], ["La", 0.1365, 0.0469, 0.733], ["O", 0.5849, 0.6006, 0.8588], ["Si", 0.3198, 0.2198, 0.8144], ["La", 0.1929, 0.7365, 0.7472], ["Si", 0.1217, 0.2526, 0.2877], ["O", 0.6226, 0.2599, 0.7611], ["O", 0.2382, 0.8473, 0.558], ["O", 0.3272, 0.2507, 0.4009], ["O", 0.8808, 0.3135, 0.7355], ["O", 0.3471, 0.6644, 0.7497], ["O", 0.0705, 0.5463, 0.3939], ["O", 0.503, 0.5804, 0.461], ["Si", 0.7764, 0.0176, 0.6177], ["Si", 0.0123, 0.9868, 0.6179], ["O", 0.4915, 0.1818, 0.4329], ["Si", 0.6037, 0.7249, 0.6205], ["Si", 0.2667, 0.2521, 0.6238], ["O", 0.1446, 0.6258, 0.8188], ["Si", 0.4025, 0.822, 0.3998], ["O", 0.154, 0.4142, 0.5179], ["O", 0.3334, 0.6343, 0.535], ["O", 0.8725, 0.3149, 0.4216], ["O", 0.2089, 0.3072, 0.3349], ["La", 0.456, 0.0654, 0.8116], ["O", 0.635, 0.6053, 0.7637], ["La", 0.6764, 0.1684, 0.6995], ["O", 0.5009, 0.6845, 0.6622], ["Si", 0.1206, 0.6963, 0.3827], ["O", 0.8475, 0.4743, 0.3616], ["O", 0.0899, 0.2027, 0.4145], ["Si", 0.9505, 0.3523, 0.2729], ["O", 0.9992, 0.8832, 0.5789], ["O", 0.1026, 0.5413, 0.5786], ["O", 0.1734, 0.1807, 0.8087], ["O", 0.3709, 0.1692, 0.8568], ["La", 0.1529, 0.9658, 0.5214], ["O", 0.0419, 0.6947, 0.336], ["O", 0.9896, 0.9295, 0.6704], ["La", 0.9916, 0.3067, 0.5827], ["O", 0.0851, 0.3546, 0.2692], ["Si", 0.3895, 0.0096, 0.678], ["La", 0.4951, 0.3386, 0.7229], ["O", 0.7712, 0.1361, 0.5985], ["O", 0.7272, 0.7179, 0.6346], ["O", 0.4163, 0.3699, 0.8033], ["La", 0.2689, 0.519, 0.6789], ["O", 0.0475, 0.3939, 0.6648], ["O", 0.6202, 0.3915, 0.8529], ["O", 0.8029, 0.7877, 0.8241], ["Si", 0.42, 0.5875, 0.4153], ["O", 0.8796, 0.1329, 0.4612], ["La", 0.5399, 0.8206, 0.7316], ["O", 0.7244, 0.8775, 0.3327], ["O", 0.0911, 0.5791, 0.9057], ["La", 0.5386, 0.8012, 0.5165], ["O", 0.755, 0.8214, 0.5059], ["La", 0.8139, 0.4299, 0.7918], ["La", 0.8209, 0.7145, 0.7112], ["O", 0.0888, 0.7539, 0.4304], ["Si", 0.0255, 0.6547, 0.476], ["H", 0.8039, 0.2895, 0.2167], ["H", 0.2292, 0.2685, 0.2203], ["H", 0.9797, 0.0462, 0.2865], ["H", 0.7919, 0.6365, 0.3016], ["H", 0.4714, 0.982, 0.9117], ["H", 0.575, 0.3308, 0.878], ["H", 0.5486, 0.3855, 0.8337], ["H", 0.6142, 0.5439, 0.8683]]}, "structure_after_r2scan": {"lattice_angstrom": [[12.271, 0.0, 0.0], [-6.135, 10.627, 0.0], [0.0, 0.0, 27.907]], "sites_fractional": [["Mo", 0.0886, 0.6106, 0.0551], ["Te", 0.7731, 0.2956, 0.995], ["Te", 0.7703, 0.2955, 0.1118], ["Mo", 0.2741, 0.977, 0.0551], ["Te", 0.94, 0.6289, 0.9871], ["Te", 0.9383, 0.6267, 0.1226], ["Mo", 0.0919, 0.1133, 0.0547], ["Te", 0.7752, 0.7939, 0.995], ["Te", 0.7738, 0.7938, 0.1141], ["Mo", 0.2742, 0.4754, 0.0552], ["Te", 0.9398, 0.1279, 0.9877], ["Te", 0.9391, 0.1266, 0.1219], ["Mo", 0.4537, 0.7941, 0.0549], ["Te", 0.1058, 0.4591, 0.9888], ["Te", 0.1068, 0.4602, 0.1218], ["Mo", 0.4541, 0.2944, 0.0544], ["Te", 0.1066, 0.9606, 0.9879], ["Te", 0.1068, 0.9616, 0.1219], ["Mo", 0.5924, 0.6154, 0.0543], ["Te", 0.2729, 0.2946, 0.9952], ["Te", 0.2731, 0.2937, 0.1138], ["Mo", 0.7735, 0.9735, 0.0546], ["Te", 0.4383, 0.6277, 0.9874], ["Te", 0.4406, 0.6286, 0.1219], ["Mo", 0.5912, 0.1128, 0.054], ["Te", 0.2707, 0.7925, 0.9978], ["Te", 0.2715, 0.7935, 0.1143], ["Mo", 0.7729, 0.4784, 0.0539], ["Te", 0.4395, 0.1281, 0.9872], ["Te", 0.4409, 0.1284, 0.1217], ["Mo", 0.955, 0.7939, 0.0553], ["Te", 0.6053, 0.4622, 0.9872], ["Te", 0.6062, 0.4626, 0.121], ["Mo", 0.9528, 0.2929, 0.0552], ["Te", 0.6074, 0.96, 0.9879], ["Te", 0.6069, 0.9615, 0.1214], ["O", 0.6693, 0.5265, 0.5071], ["O", 0.2361, 0.6842, 0.6718], ["Si", 0.5751, 0.1083, 0.4265], ["O", 0.5092, 0.953, 0.5444], ["O", 0.5733, 0.7224, 0.7977], ["O", 0.2239, 0.3622, 0.6059], ["La", 0.1956, 0.8022, 0.8789], ["O", 0.9983, 0.5017, 0.278], ["O", 0.0351, 0.8392, 0.8651], ["O", 0.2678, 0.8967, 0.8034], ["O", 0.2864, 0.7875, 0.374], ["La", 0.5513, 0.2908, 0.55], ["O", 0.0016, 0.873, 0.7696], ["Si", 0.6285, 0.8127, 0.3689], ["O", 0.6717, 0.8783, 0.6045], ["Si", 0.9589, 0.4201, 0.6946], ["La", 0.04, 0.274, 0.7974], ["O", 0.5854, 0.4414, 0.4195], ["Si", 0.8427, 0.2382, 0.4696], ["O", 0.9947, 0.553, 0.7185], ["O", 0.9701, 0.1008, 0.7406], ["O", 0.8513, 0.5989, 0.2788], ["O", 0.9313, 0.9597, 0.434], ["O", 0.1656, 0.4311, 0.8632], ["O", 0.9104, 0.6321, 0.6318], ["Si", 0.9422, 0.5695, 0.3113], ["O", 0.5268, 0.861, 0.3616], ["O", 0.1705, 0.1261, 0.6286], ["O", 0.9291, 0.0261, 0.6042], ["O", 0.7077, 0.4468, 0.5965], ["O", 0.1991, 0.2073, 0.25], ["Si", 0.1925, 0.5711, 0.5285], ["O", 0.3174, 0.4582, 0.411], ["O", 0.9215, 0.3222, 0.2116], ["O", 0.4274, 0.9454, 0.8797], ["O", 0.9609, 0.4141, 0.8332], ["Si", 0.662, 0.6659, 0.8131], ["Si", 0.795, 0.839, 0.4511], ["O", 0.3297, 0.3233, 0.6814], ["O", 0.3967, 0.3108, 0.5902], ["O", 0.4268, 0.3179, 0.4896], ["Si", 0.0934, 0.5131, 0.8599], ["O", 0.4819, 0.1634, 0.671], ["Si", 0.9498, 0.7881, 0.8186], ["Si", 0.8242, 0.0129, 0.7285], ["O", 0.5373, 0.657, 0.3713], ["O", 0.7671, 0.8621, 0.7268], ["La", 0.1411, 0.7407, 0.6209], ["Si", 0.0142, 0.1084, 0.4555], ["O", 0.7297, 0.484, 0.6929], ["O", 0.4649, 0.9558, 0.4346], ["O", 0.3551, 0.1702, 0.7643], ["O", 0.1396, 0.6262, 0.4874], ["O", 0.9108, 0.5336, 0.4502], ["O", 0.5568, 0.6511, 0.571], ["O", 0.6357, 0.1255, 0.3753], ["O", 0.6819, 0.8572, 0.4257], ["O", 0.8705, 0.2618, 0.3046], ["Si", 0.3921, 0.9584, 0.5659], ["Si", 0.2483, 0.3099, 0.3917], ["O", 0.8514, 0.388, 0.6501], ["Si", 0.4678, 0.3026, 0.4362], ["O", 0.0939, 0.1061, 0.4998], ["O", 0.7893, 0.0431, 0.6736], ["O", 0.1997, 0.4204, 0.7584], ["La", 0.8057, 0.1084, 0.3554], ["Si", 0.6428, 0.5635, 0.4554], ["O", 0.2463, 0.941, 0.6929], ["Si", 0.9341, 0.465, 0.4044], ["O", 0.9359, 0.6568, 0.7979], ["O", 0.7252, 0.0413, 0.7575], ["O", 0.3921, 0.9473, 0.6246], ["O", 0.0085, 0.1265, 0.3104], ["O", 0.3853, 0.0813, 0.5471], ["O", 0.6878, 0.148, 0.4667], ["O", 0.9957, 0.7308, 0.5116], ["O", 0.8865, 0.3222, 0.5156], ["La", 0.3511, 0.5487, 0.8165], ["Si", 0.7983, 0.4881, 0.6429], ["O", 0.4733, 0.9761, 0.7167], ["O", 0.4045, 0.7089, 0.4314], ["La", 0.8109, 0.6821, 0.5611], ["La", 0.3642, 0.4543, 0.5365], ["O", 0.7607, 0.6952, 0.4335], ["La", 0.1445, 0.0535, 0.7339], ["O", 0.5828, 0.5939, 0.8627], ["Si", 0.3303, 0.2388, 0.8127], ["La", 0.1934, 0.7317, 0.7505], ["Si", 0.1355, 0.254, 0.2895], ["O", 0.6274, 0.2604, 0.7611], ["O", 0.253, 0.8454, 0.5499], ["O", 0.3472, 0.2602, 0.4009], ["O", 0.8835, 0.3149, 0.7357], ["O", 0.3552, 0.6717, 0.7512], ["O", 0.0859, 0.5525, 0.392], ["O", 0.5208, 0.5929, 0.462], ["Si", 0.7951, 0.0196, 0.6161], ["Si", 0.036, 0.9919, 0.6215], ["O", 0.5102, 0.1954, 0.4383], ["Si", 0.613, 0.7257, 0.6216], ["Si", 0.2809, 0.2767, 0.6277], ["O", 0.1888, 0.6339, 0.8251], ["Si", 0.4185, 0.832, 0.4005], ["O", 0.1659, 0.4282, 0.5175], ["O", 0.3458, 0.649, 0.5329], ["O", 0.8877, 0.3193, 0.4178], ["O", 0.2274, 0.3158, 0.3352], ["La", 0.4553, 0.0708, 0.8101], ["O", 0.6664, 0.5752, 0.7709], ["La", 0.6817, 0.1711, 0.7008], ["O", 0.5101, 0.6843, 0.6635], ["Si", 0.1362, 0.7025, 0.3807], ["O", 0.8655, 0.4788, 0.357], ["O", 0.1115, 0.2124, 0.4154], ["Si", 0.968, 0.3588, 0.2667], ["O", 0.0502, 0.9051, 0.581], ["O", 0.1153, 0.5588, 0.5775], ["O", 0.1807, 0.1879, 0.8105], ["O", 0.3954, 0.1966, 0.8539], ["La", 0.1665, 0.9623, 0.5126], ["O", 0.0603, 0.7006, 0.333], ["O", 0.9998, 0.9174, 0.6713], ["La", 0.0019, 0.3242, 0.5826], ["O", 0.0989, 0.3539, 0.269], ["Si", 0.3931, 0.0108, 0.6773], ["La", 0.5144, 0.3582, 0.7252], ["O", 0.7968, 0.136, 0.591], ["O", 0.7344, 0.7139, 0.6354], ["O", 0.415, 0.3883, 0.7996], ["La", 0.2757, 0.5193, 0.6841], ["O", 0.0583, 0.3964, 0.6662], ["O", 0.628, 0.3941, 0.8515], ["O", 0.8067, 0.7653, 0.8275], ["Si", 0.4384, 0.5988, 0.4159], ["O", 0.9013, 0.1433, 0.461], ["La", 0.5483, 0.8225, 0.7314], ["O", 0.7433, 0.8917, 0.3348], ["O", 0.0816, 0.5868, 0.9051], ["La", 0.5544, 0.812, 0.5182], ["O", 0.7727, 0.831, 0.5078], ["La", 0.8199, 0.4449, 0.7893], ["La", 0.8406, 0.7235, 0.7111], ["O", 0.0992, 0.7597, 0.4273], ["Si", 0.0323, 0.6591, 0.4726], ["H", 0.8436, 0.3175, 0.2021], ["H", 0.221, 0.2455, 0.2187], ["H", 0.9891, 0.0471, 0.2963], ["H", 0.8047, 0.6333, 0.2938], ["H", 0.4847, 0.9589, 0.9056], ["H", 0.5505, 0.3185, 0.8636], ["H", 0.588, 0.4321, 0.8325], ["H", 0.6095, 0.546, 0.8818]]}, "definitions": "The barrier for holes is the channel's valence edge less the insulator's, and that for electrons is the insulator's conduction edge less the channel's. By our own rule, the glass's valence edge passes over one filled level for every 20 anions, which in oxides usually puts it 0.2 to 0.7 eV under the highest, and with nitrogen can put it further. Its conduction edge passes over up to as many empty levels that are spread over fewer than ten atoms.", "run_times": ["r²SCAN and HSE06 on the channel in our DFT code, 2 runs (3 to 12 atoms): 17 to 235 s each on 16 vCPUs (AMD EPYC, Intel Xeon).", "melt, quench and vibrations of the glass with PET-MAD, 6 runs (112 atoms): 1,949 to 2,708 s each on 4 vCPUs (AMD EPYC).", "r²SCAN relaxation of the glass in our DFT code, 6 runs (112 atoms): 209 to 543 s each on 16 vCPUs (AMD EPYC).", "levels of the glass in our DFT code, once with HSE06 and twice with dielectric-dependent PBE0, 6 runs (112 atoms): 307 to 638 s each on 16 vCPUs (AMD EPYC).", "melt and quench of the film with PET-MAD, 16 runs (152 atoms): 1,329 to 2,670 s each on 4 vCPUs (AMD EPYC, Intel Xeon).", "relaxation of the sheet on the film with PET-MAD and D3, 16 runs (188 atoms): 580 to 954 s each on 4 vCPUs (AMD EPYC).", "r²SCAN+rVV10 relaxation of the stack in our DFT code, 16 runs (188 atoms): 109 to 526 s each on 16 vCPUs (AMD EPYC, Intel Xeon)."]}